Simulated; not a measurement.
{"formula": "BaAl(BO3)F2", "space_group": "P-62c", "property": "Seebeck coefficient against doping and temperature", "of": {"carriers": "holes"}, "method": {"name": "Boltzmann equation at a constant relaxation time, on HSE06's bands with spin–orbit coupling, as our own script fitted them to its levels and r²SCAN's", "program": "The DFT code and BoltzTraP2 26.3.1", "known_error": "In our only tests with gaps over 1 eV in r²SCAN, on three oxides and TiCoSb, whose gaps reach 2.2 eV, it fell short of all 14 measured coefficients, typically by a third. Our checks add no k-points between the lines that a note describes, so a value can occasionally be off by several times what they show, above all where many bands cross near an edge, as in a supercell."}, "notes": ["Each mass is that of one parabolic band with as many holes and the same conductivity or Seebeck coefficient.", "The values without an axis are for grains of all orientations side by side.", "While one sign of carrier conducts, the coefficient depends on how the relaxation time changes with energy, and not on its length. The second set of values has scattering in proportion to the density of states, which in doped crystals missed measurements by more, nearly always falling short, and sometimes had the wrong sign.", "Doping only moves the Fermi level in the static crystal's bands, which is crude at 10²¹ per cm³. Phonon drag and polarons are left out, and whether the crystal can be so doped or so heated isn't calculated.", "The remaining notes are on the crystal's structure and ground state.", "The gap in r²SCAN is typically 20 to 30% too narrow, by our tests."], "caution": "Some of these results are doubtful; see the notes after them.", "values": {"net_doping_per_cm3": [1e+18, 1e+19, 1e+20, 1e+21], "seebeck_coefficient_microvolt_per_K": {"300 K": [809, 610, 412, 212], "600 K": [854, 656, 457, 258], "900 K": [884, 686, 488, 289]}, "seebeck_coefficient_with_scattering_by_density_of_states_microvolt_per_K": {"300 K": [796, 598, 399, 203], "600 K": [841, 643, 444, 244], "900 K": [872, 674, 475, 276]}, "seebeck_coefficient_by_axis_microvolt_per_K": {"a": {"300 K": [805, 606, 408, 207], "600 K": [842, 644, 445, 245], "900 K": [868, 669, 471, 271]}, "c": {"300 K": [873, 674, 476, 278], "600 K": [944, 745, 547, 348], "900 K": [null, null, null, null]}}, "conductivity_over_relaxation_time_1e18_per_ohm_m_s": {"300 K": [0.0051, 0.051, 0.51, 5.0], "600 K": [0.0039, 0.039, 0.39, 3.8], "900 K": [0.003, 0.03, 0.3, 2.9]}, "conductivity_over_relaxation_time_by_axis_1e18_per_ohm_m_s": {"a": {"300 K": [0.0072, 0.072, 0.72, 7.0], "600 K": [0.0052, 0.052, 0.52, 4.9], "900 K": [0.0037, 0.037, 0.37, 3.6]}, "c": {"300 K": [0.00095, 0.0095, 0.095, 1.0], "600 K": [0.0014, 0.014, 0.14, 1.4], "900 K": [null, null, null, null]}}, "fermi_level_below_the_valence_band_top_eV": {"300 K": [-0.19, -0.13, -0.07, 0.0], "600 K": [-0.42, -0.3, -0.18, -0.06], "900 K": [-0.67, -0.49, -0.32, -0.13]}, "conductivity_mass_in_electron_masses": {"300 K": [5.5, 5.5, 5.5, 5.6], "600 K": [7.2, 7.2, 7.2, 7.5], "900 K": [9.3, 9.3, 9.4, 9.7]}, "seebeck_mass_in_electron_masses": {"300 K": [12, 11, 11, 11], "600 K": [8.2, 8.2, 8.1, 7.8], "900 K": [6.9, 6.9, 6.9, 6.7]}, "highest_power_factor_over_relaxation_time_1e10_W_per_m_K2_s": {"300 K": 22, "600 K": 25, "900 K": 24}, "doping_at_that_power_factor_per_cm3": {"300 K": 1e+21, "600 K": 1e+21, "900 K": 1e+21}, "seebeck_coefficient_at_that_power_factor_microvolt_per_K": {"300 K": 212, "600 K": 258, "900 K": 289}, "gap_of_these_bands_eV": 8.29}, "structure": {"cell": {"a": 4.887, "c": 9.373}, "sites": [["Ba", "2a", 0, 0, 0], ["Al", "2c", "1/3", "2/3", 0.25], ["B", "2d", "2/3", "1/3", 0.25], ["O", "6h", 0.3829, 0.0555, 0.25], ["F", "4f", "1/3", "2/3", 0.0538]], "relaxed_in": "r²SCAN", "starting_structure": "a measured one from the Crystallography Open Database"}, "ground_state": {"method": "r²SCAN", "program": "dft", "energy_above_hull_meV_per_atom": 0, "magnetic_order": "none"}, "notes_on_the_results": {"notes": ["The holes are so heavy that they may hop rather than move in bands, which the calculation assumes.", "The bands are r²SCAN's, corrected by a fit to HSE06's own levels at 38 k-points. Near the edges the fit misses a point that is left out of it by about 2 meV, on average.", "The bands have a gap of 8.29 eV, against a gap of 7.21 eV in r²SCAN with spin–orbit coupling.", "Within 0.3 eV of their top, the valence bands have maxima at H (2 valleys, shared by 2 bands), at Γ (one valley, 0.10 eV lower), at Γ (one valley, 0.13 eV lower), at K (2 valleys, 0.20 eV lower) and further off at other points. Valleys with a barrier of under 15 meV between them count as one. Where two bands cross, the interpolation can make the crossing look like a valley.", "The sums count the calculated bands' states within 1.2 eV of the band edges, with BoltzTraP2's limit on the Fermi function's argument (fd._FD_XMAX) set to 60. For the second set, our script finds the mean squared velocity at each energy in bins of 0.005 meV, on up to eight randomly shifted k-meshes.", "BoltzTraP2 interpolated the bands from 216 k-points that symmetry leaves distinct, and misses further points near the edges by about 1 meV. The crystal's lattice planes lie up to 9.4 Å apart, so each k-point near a band edge was put on a line of 16 across the zone, at right angles to those planes. As a check, the sums were repeated with lines of half as many, and with a Fourier series that is smoother from one line to the next, each time with other random shifts. That changes the given tables of Seebeck coefficients and conductivities by 4% or less, with a coefficient's size taken as at least 86 μV/K and at most 500. Any that it changes by over 5%, or doesn't give, is null, as is an axis's coefficient wherever its conductivity is. So is any mass or power factor that rests on one, or itself changes by over 10%, or whose best doping isn't settled.", "The highest power factor is sought among the dopings of 10¹⁷ to 10²¹ per cm³ that give the coefficient the carriers' own sign, and leave the Fermi level within 0.5 eV of the gap. At 300, 600 and 900 K it is still rising at one of those limits.", "The remaining notes are on the crystal's structure and ground state.", "The crystal's relaxation began in space group P-6 with 16 atoms in the primitive cell, and ended within 0.03 Å of the higher symmetry of space group P-62c."]}, "run_times": {"this_property": ["r²SCAN+SOC single point with band energies, 7 runs (16 atoms, 75 k-points): from 11 s (bands at 3 k-points) to 47 s (bands at 75 k-points) on 16 vCPUs, summing to 3.1 min.", "Gaussian-process model of a hybrid's correction to the bands, 3 runs: 1 to 2 s each on 4 vCPUs (AMD EPYC), summing to 4 s.", "HSE06+SOC single point with band energies, 2 runs (16 atoms, 32 k-points, light settings): 2.8 min (bands at 12 k-points) and 4.2 min (bands at 18 k-points) on 16 vCPUs (AMD EPYC).", "BoltzTraP2, band interpolation and Boltzmann transport, 3 runs (16 atoms, 28 bands): from 38 s (128 irreducible k-points) to 44 s (216 irreducible k-points) on 4 vCPUs (AMD EPYC), summing to 2.1 min.", "BoltzTraP2, band interpolation and search for valleys (16 atoms, 28 bands, 72 irreducible k-points): 3 s on 4 vCPUs (AMD EPYC).", "Together these used 2.8 vCPU-hours."]}}